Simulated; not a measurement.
{"formula": "CrP3O9", "space_group": "P2_1/c", "property": "refractive index and optical absorption", "method": {"name": "r²SCAN+U by independent particles, moved to HSE06's gap, without excitons, local fields, phonons or spin–orbit coupling", "program": "dft", "known_error": "We have no test on magnets, and in our tests on 54 other crystals with direct gaps over 1.2 eV, it missed the refractive index measured below the gap by 3% on average."}, "notes": ["In a magnet one shift for all transitions is crude, and those within an ion's own shell, which colour many such crystals, are missing.", "The onsets share the error of HSE06's gap. In our tests on 44 magnetic insulators of 3d metals, HSE06 missed the measured gap, mostly an edge of absorption, by 0.7 eV on average, and was usually too wide.", "Coordinates of k are in the reciprocal axes of the conventional cell.", "The remaining notes are on the crystal's structure and ground state.", "In our tests on oxides, the gap in r²SCAN with a U missed measured ones by 0.5 eV on average, and was about as often too wide as too narrow.", "r²SCAN+U can choose the wrong magnetic order, or give one to a crystal that really has none."], "caution": "The crystal's structure or ground state is in some doubt; see the notes after the results.", "structure": {"cell": {"a": 6.249, "b": 15.288, "c": 8.342, "beta": 105.94}, "sites": [["Cr", "4e", 0.1181, 0.1371, 0.376], ["P", "4e", 0.1498, 0.0444, 0.7208], ["P", "4e", 0.2067, 0.1609, 0.0161], ["P", "4e", 0.4126, 0.6127, 0.208], ["O", "4e", 0.0531, 0.0111, 0.3397], ["O", "4e", 0.0666, 0.1533, 0.1339], ["O", "4e", 0.1621, 0.0744, 0.9051], ["O", "4e", 0.1729, 0.1221, 0.6193], ["O", "4e", 0.183, 0.2377, 0.9047], ["O", "4e", 0.1976, 0.6595, 0.1442], ["O", "4e", 0.3698, 0.5138, 0.2536], ["O", "4e", 0.4339, 0.1124, 0.4002], ["O", "4e", 0.4648, 0.1518, 0.113]], "relaxed_in": "r²SCAN+U (U = 1 eV on Cr)", "starting_structure": "a measured one from the Crystallography Open Database"}, "values": {"refractive_index_at_long_wavelengths": 1.54, "electronic_permittivity": 2.39, "refractive_index_at_589_nm": 1.56, "refractive_index_at_589_nm_by_polarisation": {"at 47° from c": 1.55, "along b": 1.55, "at 31° from a": 1.57}, "birefringence_at_long_wavelengths": 0.025, "birefringence_at_589_nm": 0.027, "abbe_number": 60, "onset_of_direct_absorption_at_1_per_μm_eV": 5.34, "onset_above_band_gap_eV": 0.0, "onset_of_direct_absorption_at_10_per_μm_eV": 6.94, "direct_absorption_at_589_nm_per_μm": 0, "efficiency_of_an_ideal_solar_cell_0.5_μm_thick_by_direct_absorption_percent": 0.0}, "ground_state": {"method": "r²SCAN+U", "program": "dft", "energy_above_hull_meV_per_atom": 0, "magnetic_order": "antiferromagnetic", "kind_of_order_is_decided_in_this_method": false}, "notes_on_the_results": {"notes": ["Every transition is moved up by 1.61 eV, which makes the least direct gap 5.34 eV, as in HSE06. That is also its band gap.", "The transition across r²SCAN+U's least direct gap, at the zone-boundary point k = (0, 0.5, 0), is forbidden or nearly so: its Kane energy 2|p|²/m is under 0.01 eV. The first transition at that point whose mean Kane energy is 1 eV or more lies 2.31 eV higher.", "Some polarisation reaches 1 per μm at 5.34 eV, and at 5.51 eV all of them do, a spread of 0.17 eV. The first polarisation lies nearly perpendicular to the bc plane and the last nearly perpendicular to the ab plane, 78° apart.", "Up to 12 eV, the mean ε₂, smoothed, has peaks of 0.22 at 5.6 eV, 1.5 at 8.2 eV and 1.3 at 8.8 eV.", "The remaining notes are on the crystal's structure and ground state.", "The magnetic order is undecided, since the lowest states are too close to rank with confidence.", "The gap depends on the order: in r²SCAN+U and on the same k-points, another state, with a net moment of 3.0 μB per formula unit, has a gap that is 0.07 eV narrower."]}, "run_times": {"this_property": ["HSE06 single point with band energies (52 atoms, 10 k-points, bands at 7 k-points, spin-polarised): 2.0 min on 32 vCPUs (AMD EPYC).", "r²SCAN+U single point with independent-particle optics, 2 runs (52 atoms, 60 k-points, spin-polarised): 3.1 min (1 k-point for the optics, 111 empty bands) and 40 min (181 empty bands) on 16 vCPUs (AMD EPYC).", "Together these used 13 vCPU-hours."]}}